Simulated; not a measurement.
{"formula": "Sr8Mg3FeMo4O24", "space_group": "C2/m", "property": "refractive index and optical absorption", "method": {"name": "r²SCAN+U by independent particles, moved to HSE06's gap, without excitons, local fields, phonons or spin–orbit coupling", "program": "dft", "known_error": "We have no test on magnets, and in our tests on 54 other crystals with direct gaps over 1.2 eV, it missed the refractive index measured below the gap by 3% on average."}, "notes": ["Those differ slightly, which adds to the error of any difference between the runs, and can by itself fail a check.", "In a magnet one shift for all transitions is crude, and those within an ion's own shell, which colour many such crystals, are missing.", "The onsets share the error of HSE06's gap. In our tests on 44 magnetic insulators of 3d metals, HSE06 missed the measured gap, mostly an edge of absorption, by 0.7 eV on average, and was usually too wide.", "The remaining notes are on the crystal's structure and ground state.", "The crystal's structure is within 0.1 Å of space group I4/m.", "In our tests on oxides, the gap in r²SCAN with a U missed measured ones by 0.5 eV on average, and was about as often too wide as too narrow.", "r²SCAN+U can choose the wrong magnetic order, or give one to a crystal that really has none.", "With a U, an order of the d orbitals can distort a crystal far more than it really does."], "caution": "Some of these results are doubtful; see the notes after them.", "structure": {"cell": {"a": 11.112, "b": 15.984, "c": 7.847, "beta": 134.85}, "sites": [["Sr", "8j", 0.2486, 0.126, 0.4982], ["Sr", "8j", 0.2488, 0.1258, 0.9978], ["Mg", "2a", 0, 0, 0], ["Mg", "4h", 0, 0.2503, 0.5], ["Fe", "2b", 0, 0.5, 0], ["Mo", "2c", 0, 0, 0.5], ["Mo", "2d", 0, 0.5, 0.5], ["Mo", "4g", 0, 0.2496, 0], ["O", "4g", 0, 0.1291, 0], ["O", "4g", 0, 0.369, 0], ["O", "4h", 0, 0.121, 0.5], ["O", "4h", 0, 0.3803, 0.5], ["O", "4i", 0.0404, 0, 0.7808], ["O", "4i", 0.2387, 0, 0.6967], ["O", "4i", 0.2605, 0, 0.2998], ["O", "4i", 0.46, 0, 0.2182], ["O", "8j", 0.0344, 0.2501, 0.2753], ["O", "8j", 0.2412, 0.2486, 0.2066]], "relaxed_in": "r²SCAN+U (U = 2.5 eV on Fe and 2.7 eV on Mo)", "starting_structure": "a calculated one from the Materials Project"}, "values": {"refractive_index_at_long_wavelengths": 2.35, "electronic_permittivity": 5.53, "refractive_index_at_589_nm": 2.22, "refractive_index_at_589_nm_by_polarisation": {"perpendicular to the bc plane": 2.13, "along b": 2.14, "along c": 2.38}, "birefringence_at_long_wavelengths": 0.167, "birefringence_at_589_nm": 0.256, "abbe_number": null, "onset_of_direct_absorption_at_1_per_μm_eV": 1.29, "onset_above_band_gap_eV": 0.18, "onset_of_direct_absorption_at_10_per_μm_eV": 1.36, "direct_absorption_at_589_nm_per_μm": 0.19, "efficiency_of_an_ideal_solar_cell_0.5_μm_thick_by_direct_absorption_percent": 18.8}, "ground_state": {"method": "r²SCAN+U", "program": "dft", "energy_above_hull_meV_per_atom": 3, "magnetic_order": "antiferromagnetic"}, "notes_on_the_results": {"notes": ["Every transition is moved up by 0.30 eV, which makes the least direct gap 1.14 eV, as in HSE06. The band gap in HSE06 is 1.11 eV, and without phonons nothing is absorbed between the two. The calculated cell, of 80 atoms, is nearly 8 copies of a smaller one, whose bands it folds together, so the least direct gap here may be an indirect gap of that smaller cell.", "The transition across r²SCAN+U's least direct gap is forbidden or nearly so: its Kane energy 2|p|²/m is under 0.01 eV. The first transition at that point whose mean Kane energy is 1 eV or more lies 2.35 eV higher.", "Some polarisation reaches 1 per μm at 1.28 eV, and at 1.51 eV all of them do, a spread of 0.23 eV. The first polarisation lies along b and the last at 8° from c, 90° apart.", "Up to 8 eV, the mean ε₂, smoothed by 0.1 eV, has peaks of 2.6 at 1.5 eV and 7.7 at 4.1 eV.", "Light of 589 nm lies above the direct gap, so the index there is the real part of a complex one, which we haven't tested and which can change fast with the wavelength. The mean index rises by 0.3519 from 656 to 486 nm, for an Abbe number of 3.5, which doesn't count, since the crystal absorbs at or near those wavelengths.", "Sunlight (AM1.5G) offers 44.1 mA/cm² above the band gap of 1.11 eV, of which a film 500 nm thick on a mirror, with no reflection at its front, absorbs 25.5. With only the radiative loss of a perfect absorber with that gap, a film's efficiency would be 18.8%.", "The remaining notes are on the crystal's structure and ground state.", "The crystal's relaxation began in space group I4/m with 40 atoms in the primitive cell, and didn't keep that symmetry."]}, "run_times": {"this_property": ["HSE06 single point with band energies (80 atoms, 8 k-points, bands at 2 k-points, spin-polarised): 4.1 min on 32 vCPUs (AMD EPYC).", "PBEsol+U single point (80 atoms, 3 k-points, spin-polarised): 3.8 min on 4 vCPUs (AMD EPYC 7R43).", "PBEsol+U single point (80 atoms, 3 k-points, spin-polarised): 14 s on 16 vCPUs (AMD EPYC).", "PBEsol+U search for the lowest filling of the orbitals (80 atoms, 3 k-points, spin-polarised, light settings): 4.2 min on 16 vCPUs (Intel Xeon).", "HSE06 single point with band energies (80 atoms, 8 k-points, bands at 2 k-points, spin-polarised): 28 min on 32 vCPUs (AMD EPYC).", "r²SCAN+U single point with independent-particle optics (80 atoms, 45 k-points, 675 bands, k·p interpolation between the k-points, spin-polarised): 10 min on 16 vCPUs (AMD EPYC).", "r²SCAN+U single point with independent-particle optics (80 atoms, 45 k-points, 1 k-point for the optics, 229 empty bands, spin-polarised): 10 min on 16 vCPUs (AMD EPYC).", "Together these used 24 vCPU-hours."]}}